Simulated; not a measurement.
{"formula": "Ca6Ag3Zn", "space_group": "P2_1/m", "property": "orbital make-up of the electronic states", "method": {"name": "r²SCAN, with Löwdin's projections of the states", "program": "our DFT code", "known_error": "In our tests on 61 crystals, our DFT code and VASP agreed within 0.05 eV on a centre and 1 point on a share nine times in ten, but another choice of orbitals often changes a share by 10 to 60% of itself, and typically moves a centre by 0.1 eV, or by 0.3 for an early metal's d and 0.7 for a metal's p."}, "notes": ["Our DFT code projects the states on free atoms' orbitals, made orthogonal by Löwdin's method, and our own script averages over energy, so counts and shares are approximate.", "A shell's centre is the mean energy of the middle 80% of its filled states, over all its element's atoms, and its marks are the means around their 10% and 90% points. Its count includes its share of the bonds, so a formally empty shell has one too.", "In our tests against measurement (in arXiv:1505.05245 and arXiv:2007.11150), r²SCAN put the d states of Zn and Cd 1.6 to 3.2 eV too high.", "Energies are from the Fermi level, and states are counted down to −12 eV, or −17 for Zn 3d. A shell may have gaps between its marks, so its centre is a mean and needn't be a level. Weight in a distant band can pull a mark far out, and the centre too.", "Densities of states are of both spins, and are converged to about 5%, except beside narrow peaks and in dips. Those at the Fermi level are averaged over about 0.1 eV, so beside a steep edge they take in its tail.", "The empty d shell of Ca is projected on for the shares, and not for the counts.", "The d shell of Ca is wide enough to take in part of the neighbours' states, so its weight at the Fermi level can be too high."], "caution": "Some of these results are doubtful; see the notes after them.", "values": {"filled_shells": {"Ag 4d": {"electrons_per_atom": 9.9, "centre_eV": -5.17, "lower_mark_eV": -5.6, "upper_mark_eV": -4.8}, "Zn 3d": {"electrons_per_atom": 10.0, "centre_eV": -7.33, "lower_mark_eV": -7.4, "upper_mark_eV": -7.3}}, "states_at_the_fermi_level_per_eV_per_atom": 0.67, "mean_states_per_eV_per_atom_in_ranges_from_the_fermi_level": {"−1.5 to 0 eV": 0.49, "−0.3 to 0 eV": 0.62, "0 to 0.3 eV": 0.7, "0 to 1.5 eV": 0.92}, "shares_at_the_fermi_level_percent": {"Ca 3d": 52, "Ag 4d": 1, "the rest": 47}, "states_at_the_fermi_level_per_eV_per_atom_of_its_element": {"Ca 3d": 0.58, "Ag 4d": 0.023, "Zn 3d": 0.006}}, "structure": {"cell": {"a": 11.284, "b": 4.284, "c": 13.521, "beta": 111.19}, "sites": [["Ca", "2e", 0.0189, 0.25, 0.3841], ["Ca", "2e", 0.0737, 0.25, 0.9043], ["Ca", "2e", 0.3998, 0.25, 0.5733], ["Ca", "2e", 0.6586, 0.25, 0.9], ["Ca", "2e", 0.6608, 0.25, 0.2053], ["Ca", "2e", 0.7491, 0.25, 0.6738], ["Ag", "2e", 0.1518, 0.25, 0.1574], ["Ag", "2e", 0.411, 0.25, 0.9698], ["Ag", "2e", 0.8035, 0.25, 0.4641], ["Zn", "2e", 0.4181, 0.25, 0.282]], "relaxed_in": "r²SCAN", "starting_structure": "a calculated one from the Alexandria database"}, "ground_state": {"method": "r²SCAN", "program": "our DFT code", "energy_above_hull_meV_per_atom": 72, "magnetic_order": "none"}, "notes_on_the_results": {"notes": ["Within 1.5 eV of the Fermi level the density of states, per eV and atom and averaged over about 0.1 eV, is highest (1.15) at +0.90 eV. Within 1.5 eV of the Fermi level it is lowest (0.32) at −1.45 eV.", "The rest of the states lies in shells that aren't named, such as most elements' outer s, or in no orbital, as between the atoms. At the Fermi level it is so large that the named shells are a poor description. Most metals' empty p shells aren't projected on, so their neighbours' counts and shares take in part of that weight."]}, "run_times": {"this_property": ["Our DFT code, r²SCAN single point with density of states, 2 runs (20 atoms, 96 k-points, 630-point k-mesh for the density of states): 2.0 to 3.2 min each on 16 vCPUs.", "Of these, the runs added for the analysis of the shells (methods run: r²SCAN) used 51 vCPU-minutes.", "Of these, the runs added for the analysis of the Fermi level (methods run: r²SCAN) used 32 vCPU-minutes.", "A calculation may also rest on runs that weren't added for it."]}}